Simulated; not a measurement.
{"formula": "CaY5Ag4", "space_group": "P4/mmm", "property": "relaxed structure and formation energy", "method": {"name": "r²SCAN", "program": "dft", "known_error": "On alloys and other crystals with few anions or none in our tests, it missed measured formation enthalpies by 0.05 eV per atom and volumes by 1.5% on average. Its competing phases and elements may have used any of our builds. Put on one zero, their energies agreed within 0.13 meV per atom in nine of ten, but about one magnetic run in fifty ended in another state."}, "notes": ["A learned potential took the relaxation's first steps, and DFT finished it. No distortion of lower symmetry was looked for, except any that an order of spins or orbitals brings, so the crystal may be unstable against one.", "The hull is built from a list of measured and predicted phases of these elements, in the same method. Most of those were relaxed by a learned potential and then loosely by DFT, which in a few left the potential's cell as it was.", "In our tests the cohesive energies of 22 transition metals missed by 0.4 eV per atom on average, and a compound carries its elements' errors in proportion.", "The states at the Fermi level are averaged over about 0.1 eV.", "A label such as Y1 counts that element's sites, in the structure's order.", "The formation energy is relative to fcc Ca, hcp Y (ferromagnetic in r²SCAN, unlike the real metal; the moments lower that metal by about 40 meV per Y atom) and fcc Ag.", "Our list of phases has no other structure of this formula, so none was compared."], "values": {"formation_energy_eV_per_atom": -0.222, "energy_above_hull_meV_per_atom": 41, "cohesive_energy_eV_per_atom": 3.64, "band_gap_eV": 0.0, "states_at_fermi_level_per_eV_per_atom": 0.71, "unenhanced_sommerfeld_coefficient_mJ_per_K2_per_mol_of_atoms": 1.67, "density_g_per_cm3": 5.7, "volume_Å3_per_atom": 26.71, "magnetic_order": "none", "dimensions_of_bonding": 3, "is_polar": false, "nearest_neighbours_Å": {"Y–Ag": 3.09, "Ca–Ca": 3.63}, "neighbours": {"Ca": "4 Ca at 3.63 Å and 8 Y at 3.90 Å [cuboctahedron]", "Y1": "8 Ag at 3.14 Å and 6 Y (2 at 3.62 and 4 at 3.63 Å)", "Y2": "4 Ag at 3.09 Å, 5 Y (1 at 3.57 and 4 at 3.63 Å) and 4 Ca at 3.90 Å", "Y3": "8 Ag (4 at 3.15 and 4 at 3.16 Å) and 6 Y (1 at 3.57, 1 at 3.62 and 4 at 3.63 Å)", "Ag1": "8 Y (4 at 3.09 and 4 at 3.16 Å) and 5 Ag (4 at 3.63 and 1 at 3.67 Å)", "Ag2": "8 Y (4 at 3.14 and 4 at 3.15 Å) and 6 Ag (1 at 3.60, 4 at 3.63 and 1 at 3.67 Å)"}, "lowest_mixture_of_other_formulas": [{"formula": "Y2Ag", "space_group": "Pnma", "share_of_atoms": 0.48, "formation_energy_eV_per_atom": -0.221, "structure_is_by_analogy": true}, {"formula": "YAg", "space_group": "Pm-3m", "share_of_atoms": 0.36, "formation_energy_eV_per_atom": -0.323, "structure_is_from": "the Materials Project"}, {"formula": "Ca5Ag3", "space_group": "I4/mcm", "share_of_atoms": 0.16, "formation_energy_eV_per_atom": -0.257, "structure_is_from": "the Materials Project"}], "energy_above_that_mixture_meV_per_atom": 41}, "structure": {"cell": {"a": 3.632, "c": 20.246}, "sites": [["Ca", "1a", 0, 0, 0], ["Y", "1d", 0.5, 0.5, 0.5], ["Y", "2h", 0.5, 0.5, 0.1449], ["Y", "2h", 0.5, 0.5, 0.3211], ["Ag", "2g", 0, 0, 0.2301], ["Ag", "2g", 0, 0, 0.4112]], "relaxed_in": "r²SCAN", "before_relaxation": {"source": "a calculated one from the Alexandria database", "space_group": "P4/mmm", "cell": {"a": 3.653, "c": 20.081}, "sites": [["Ca", "1a", 0, 0, 0], ["Y", "1d", 0.5, 0.5, 0.5], ["Y", "2h", 0.5, 0.5, 0.1398], ["Y", "2h", 0.5, 0.5, 0.3185], ["Ag", "2g", 0, 0, 0.2261], ["Ag", "2g", 0, 0, 0.4104]]}}, "notes_on_the_results": {"notes": ["No lower state came from starting with parallel spins."]}, "run_times": {"relaxation_and_ground_state": ["The learned potential PET-MAD, first guess at the structure, which DFT may not use (10 atoms): 13 s on 4 vCPUs (AMD EPYC).", "r²SCAN single point, 5 runs (10 atoms): from 8 s (128 k-points, light settings) to 21 s (128 k-points, spin-polarised, light settings) on 4 vCPUs (AMD EPYC), summing to 82 s.", "r²SCAN relaxation (10 atoms, 144 k-points, 4 steps): 12 s on 16 vCPUs (AMD EPYC).", "r²SCAN single point with band energies (10 atoms, 162 k-points, bands at 100 k-points): 12 s on 16 vCPUs (AMD EPYC).", "Together these used 13 vCPU-minutes."]}}